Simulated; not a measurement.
{"formula": "PdAl", "space_group": "Pm-3m", "property": "relaxed structure and ground state", "method": {"name": "PBE+D3", "program": "dft", "in_general": "The crystal is relaxed with density functional theory in a plane-wave PAW code, using PBE+D3, with spin. That is PBE, a GGA functional, with the D3(BJ) correction for dispersion forces. DFT starts from a learned potential's guess (PET-MAD or PET-OMat) where that lies near the starting structure, and from the starting structure too where the guess goes far. A few collinear magnetic orders are tried wherever a moment survives, and the relaxation keeps the starting symmetry unless such an order lowers it. All this is at 0 K, for perfectly ordered crystals, without zero-point energy, spin–orbit coupling or a Hubbard U."}, "structure": {"cell": {"a": 3.037}, "sites": [["Pd", "1a", 0, 0, 0], ["Al", "1b", 0.5, 0.5, 0.5]], "relaxed_in": "PBE+D3", "starting_structure": "a calculated one from the Materials Project", "before_relaxation": {"space_group": "Pm-3m", "cell": {"a": 3.051}, "sites": [["Pd", "1a", 0, 0, 0], ["Al", "1b", 0.5, 0.5, 0.5]]}}, "values": {"volume_Å3_per_atom": 14.01, "density_g_per_cm3": 7.91, "formation_energy_eV_per_atom": -0.89, "band_gap_eV": 0.0, "magnetic_order": "none"}, "notes_on_the_results": {"notes": ["Relaxed PdAl: space group Pm-3m, 2 atoms in the primitive cell, 14.01 Å³ per atom, 7.91 g/cm³", "Neighbours: Pd has 8 Al at 2.63 Å and 6 Pd at 3.04 Å. Al has 8 Pd at 2.63 Å and 6 Al at 3.04 Å.", "Formation energy: −0.890 eV per atom, from fcc Pd (space group Fm-3m) and fcc Al (space group Fm-3m).", "Magnetism: no moments. No lower state came from starting with parallel spins.", "Band gap (PBE+D3): none, so it is a metal. The density of states at the Fermi level, averaged over about 0.1 eV, is 0.31 per eV per atom."]}, "run_times": {"this_calculation": ["PBE+D3 single point, 4 runs (2 atoms): from 4 s to 6 s (both of those: 2,048 k-points, spin-polarised, light settings) on 4 vCPUs, summing to 20 s.", "PBE+D3 relaxation, 2 runs (2 atoms): 6 s (8,788 k-points, 4 steps) and 8 s (3,456 k-points, 5 steps) on 4 vCPUs.", "PBE+D3 single point with band energies (2 atoms, 1,458 k-points, bands at 248 k-points): 5 s on 4 vCPUs (Intel Xeon).", "s-dftd3, D3 dispersion energies at several volumes (2 atoms): 1 s on 4 vCPUs (AMD EPYC).", "Together these used 2.7 vCPU-minutes."]}}